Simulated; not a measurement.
{"material": "amorphous La₆₉Hf₁₈Si₁₃ oxide", "family": "amorphous high-κ oxides", "design": {"base": "La", "second": "Si", "second_percent": 13, "third": "Hf", "third_percent": 18, "fourth": null, "fourth_percent": 0, "nitrogen": 0}, "nominal_atomic_percent": {"Hf": 6.78, "La": 25.99, "O": 62.34, "Si": 4.9}, "method": "One cell of this glass, which learned potentials quenched from the melt and DFT then relaxed. One cell's values scatter about the glass's. Springs kept the hot anions from pairing. So fast a quench leaves more disorder than a real glass has, and the composition may really crystallise or unmix. VASP then calculated the cells in r²SCAN+rVV10 at one k-point, without spin. A learned potential proposes how the ions follow a strain or a field, and directions in which it slides are pinned. That can leave one cell's modulus a fifth too high. The moduli are Voigt's averages, an upper bound. Neighbours are counted within 1.32 times the cation's usual distance to its three nearest anions, and their means are over the cations. The mean bond length averages each kind of bond's median. The formation energy is from the elements' crystals and molecules, with no correction. The electrons' responses are plain r²SCAN's. The spectrum is of independent electrons on a finer mesh, with the empty bands raised by HSE06's shift. Tauc's line is fitted where α is 30,000 to 200,000 per cm, and no gap is given where it ends well below the cells' lowest transitions. The index is at 633 nm, from ε∞ in a finite field, with that spectrum's dispersion.", "check_against_measurements": {"summary": "Against measurements on dense films and bulk glasses of oxides and oxynitrides, this method's mean error, and its root-mean-square error in a change, were: density 1% low and 5% (45 cases); Young's modulus 18% low and 21% (29 cases); index 1% high and 3% (34 cases); dielectric constant κ 3% low and 37% (76 cases); Tauc gap 13% low and 23% (31 cases, and 1 with no value). Over amorphous materials of all sorts, they were 1% high and 2% for 50 bond lengths, and 1% high and 13% for 53 coordination numbers. No formation energy or thermal conductivity was compared.", "properties": {"density": {"bar": "met", "least_change_taken_as_resolved": "12%"}, "Young's modulus": {"bar": "missed, with an error in a change of 21% (23% among films), against a bar of 11% and 64% for predicting no change", "least_change_taken_as_resolved": "26%"}, "refractive index": {"bar": "missed, with an error in a change of 4.1% among films, against a bar of 3.5% and 19% for predicting no change", "least_change_taken_as_resolved": "7%"}, "dielectric constant κ": {"bar": "missed, with an error in a change of 37% (45% among films), against a bar of 15% and 90% for predicting no change", "least_change_taken_as_resolved": "57%"}, "Tauc gap": {"bar": "missed, with an error in a change of 23%, against a bar of 9% and 39% for predicting no change", "least_change_taken_as_resolved": "26%"}, "mean bond length": {"bar": "missed, with an error in a change of 2.7% among films, against a bar of 2% and 22% for predicting no change", "least_change_taken_as_resolved": "4%"}, "mean coordination number": {"bar": "missed, with an error in a change of 13% (15% among films), against a bar of 10% and 69% for predicting no change", "least_change_taken_as_resolved": "17%"}}}, "known_limit": "In the comparison with measurements, five of nine films with much La or Zr had a calculated κ of 1.6 to 1.8 times the measured one, though two of LaLuO₃ had a third too little. So a rise in κ that comes from adding either may not be real.", "atoms_in_the_cell": {"Hf": 7, "La": 26, "O": 63, "Si": 5}, "density_g_per_cm3": 6.303, "youngs_modulus_gpa": 93.148, "mean_coordination": 6.289, "mean_bond_length_angstrom": 2.34, "formation_energy_ev_per_atom": -3.678, "static_dielectric_constant": 19.068, "refractive_index": 1.988, "tauc_gap_ev": 5.509, "bulk_modulus_gpa": 89.478, "shear_modulus_gpa": 35.11, "electronic_dielectric_constant": 3.845, "hse06_gap_between_levels_at_gamma_ev": 5.349, "failures": [], "structure_from_the_learned_potential": {"cubic_cell_side_angstrom": 11.684, "positions_angstrom": {"Hf": [[10.845, 8.817, 9.454], [11.575, 2.838, 0.498], [8.074, 5.941, 8.576], [3.94, 2.753, 10.613], [0.727, 0.103, 2.749], [6.146, 2.819, 4.683], [6.495, 8.065, 3.387]], "La": [[4.972, 5.937, 5.677], [9.331, 11.32, 11.637], [3.774, 0.826, 6.607], [6.497, 0.239, 2.319], [3.007, 4.057, 7.674], [1.353, 0.505, 9.727], [3.434, 9.672, 3.931], [4.527, 7.014, 9.728], [2.913, 3.146, 2.266], [7.514, 2.971, 11.294], [0.137, 0.437, 5.984], [9.754, 9.199, 3.081], [0.938, 8.897, 0.586], [5.681, 11.213, 10.185], [6.981, 2.191, 7.771], [9.891, 5.573, 1.303], [9.572, 2.782, 3.806], [5.936, 4.951, 2.001], [0.154, 6.266, 7.463], [7.926, 7.972, 11.392], [8.736, 6.119, 5.24], [10.441, 3.298, 8.737], [0.888, 6.13, 3.424], [6.627, 10.485, 5.975], [2.713, 9.175, 7.658], [1.438, 5.337, 10.843]], "O": [[6.718, 6.578, 9.926], [3.348, 5.517, 1.98], [5.809, 0.155, 7.794], [7.751, 5.11, 0.596], [7.46, 9.978, 10.769], [5.865, 9.993, 3.656], [10.926, 0.853, 3.848], [11.163, 1.328, 10.953], [2.51, 7.946, 2.412], [8.108, 4.001, 9.115], [9.746, 5.369, 7.397], [5.071, 3.128, 6.572], [10.206, 8.9, 11.366], [0.869, 4.398, 8.638], [10.968, 0.984, 8.134], [1.894, 11.516, 4.357], [1.916, 11.365, 7.539], [4.216, 10.223, 6.116], [0.493, 7.226, 9.666], [1.44, 5.003, 5.886], [4.696, 3.984, 3.919], [8.07, 7.74, 2.084], [9.283, 7.438, 9.232], [3.98, 0.973, 2.244], [4.924, 10.683, 0.829], [4.966, 3.317, 0.595], [5.769, 2.212, 9.844], [3.575, 6.597, 7.613], [2.304, 10.778, 1.491], [6.727, 6.051, 4.007], [4.737, 7.75, 4.513], [7.111, 2.672, 2.913], [11.286, 7.5, 2.084], [0.533, 4.803, 1.342], [5.965, 0.863, 4.983], [8.699, 1.281, 9.364], [3.112, 1.997, 8.808], [10.828, 4.241, 10.82], [11.66, 8.775, 7.356], [10.01, 5.099, 3.557], [1.113, 3.669, 3.779], [11.114, 9.981, 4.993], [11.152, 3.041, 5.836], [1.991, 3.07, 11.4], [7.824, 3.434, 5.552], [1.677, 8.5, 5.405], [6.977, 6.242, 6.972], [1.971, 2.412, 6.032], [1.046, 1.742, 1.78], [11.014, 7.324, 5.235], [3.675, 4.647, 9.869], [7.303, 0.831, 0.219], [9.775, 10.528, 9.051], [0.818, 9.952, 10.08], [8.501, 10.788, 2.089], [9.835, 3.005, 1.462], [5.16, 7.393, 1.671], [4.325, 9.28, 9.284], [7.894, 8.51, 4.8], [8.664, 0.217, 6.948], [11.319, 10.471, 1.735], [3.452, 0.691, 11.252], [3.012, 7.233, 11.662]], "Si": [[9.486, 0.261, 8.346], [3.631, 11.629, 1.034], [0.955, 3.507, 5.37], [3.554, 7.062, 1.52], [0.09, 8.709, 5.703]]}}, "structure_relaxed_by_dft": {"cubic_cell_side_angstrom": 11.655, "positions_angstrom": {"Hf": [[10.829, 8.801, 9.425], [11.546, 2.834, 0.493], [8.058, 5.929, 8.553], [3.942, 2.752, 10.596], [0.723, 0.097, 2.746], [6.137, 2.817, 4.663], [6.48, 8.038, 3.385]], "La": [[4.96, 5.92, 5.669], [9.317, 11.287, 11.605], [3.77, 0.814, 6.585], [6.474, 0.242, 2.309], [3.011, 4.054, 7.666], [1.358, 0.528, 9.704], [3.428, 9.656, 3.924], [4.516, 7.01, 9.716], [2.898, 3.138, 2.269], [7.535, 2.957, 11.281], [0.143, 0.452, 5.97], [9.729, 9.171, 3.075], [0.932, 8.876, 0.572], [5.665, 11.192, 10.156], [6.961, 2.207, 7.755], [9.859, 5.558, 1.291], [9.552, 2.768, 3.787], [5.91, 4.944, 2.001], [0.152, 6.259, 7.465], [7.92, 7.948, 11.364], [8.718, 6.091, 5.23], [10.421, 3.285, 8.724], [0.883, 6.123, 3.425], [6.634, 10.451, 5.968], [2.702, 9.143, 7.639], [1.439, 5.327, 10.823]], "O": [[6.706, 6.581, 9.901], [3.32, 5.503, 1.969], [5.804, 0.162, 7.774], [7.717, 5.106, 0.585], [7.437, 9.941, 10.711], [5.853, 9.963, 3.639], [10.897, 0.86, 3.844], [11.123, 1.344, 10.898], [2.499, 7.931, 2.424], [8.097, 3.994, 9.104], [9.724, 5.352, 7.378], [5.073, 3.148, 6.553], [10.179, 8.868, 11.339], [0.878, 4.386, 8.626], [10.944, 0.981, 8.111], [1.896, 11.495, 4.35], [1.913, 11.34, 7.525], [4.214, 10.171, 6.112], [0.527, 7.223, 9.653], [1.445, 5.011, 5.872], [4.664, 3.964, 3.907], [8.056, 7.7, 2.085], [9.29, 7.418, 9.175], [3.96, 0.965, 2.251], [4.918, 10.643, 0.836], [4.927, 3.298, 0.625], [5.762, 2.216, 9.83], [3.546, 6.594, 7.616], [2.29, 10.742, 1.496], [6.707, 6.02, 4.0], [4.716, 7.714, 4.475], [7.09, 2.681, 2.891], [11.252, 7.474, 2.07], [0.53, 4.771, 1.345], [5.965, 0.866, 4.954], [8.667, 1.271, 9.331], [3.13, 1.996, 8.781], [10.781, 4.252, 10.798], [11.637, 8.764, 7.343], [9.987, 5.08, 3.543], [1.091, 3.664, 3.771], [11.084, 9.967, 4.98], [11.122, 3.034, 5.85], [1.97, 3.039, 11.351], [7.82, 3.414, 5.535], [1.675, 8.465, 5.374], [6.943, 6.21, 6.959], [1.976, 2.409, 6.016], [1.028, 1.737, 1.777], [10.975, 7.308, 5.217], [3.674, 4.652, 9.871], [7.293, 0.807, 0.209], [9.751, 10.494, 9.024], [0.815, 9.95, 10.073], [8.472, 10.763, 2.095], [9.785, 2.964, 1.437], [5.151, 7.376, 1.647], [4.324, 9.267, 9.256], [7.87, 8.484, 4.8], [8.654, 0.208, 6.904], [11.277, 10.452, 1.728], [3.441, 0.684, 11.225], [2.981, 7.231, 11.635]], "Si": [[9.461, 0.254, 8.314], [3.62, 11.588, 1.035], [0.95, 3.508, 5.367], [3.539, 7.051, 1.519], [0.087, 8.69, 5.686]]}}, "run_times": ["melt and quench on the learned potential PET-MAD-S 1.6 (with VASP's single points, to correct its pressure), 6 runs (98 to 101 atoms): 3,596 to 10,322 s each on 4 vCPUs (Intel Xeon).", "r²SCAN+rVV10 relaxation in VASP, 6 runs (98 to 101 atoms): 608 to 4,588 s each on 16 vCPUs (AMD EPYC).", "r²SCAN response to a field in VASP, 4 runs (98 to 101 atoms): 3,621 to 5,949 s each on 16 vCPUs (AMD EPYC).", "r²SCAN+rVV10 force constants in VASP, 4 runs (98 to 101 atoms): 943 to 1,895 s each on 16 vCPUs (AMD EPYC, Intel Xeon).", "r²SCAN+rVV10 elastic constants in VASP, 6 runs (98 to 101 atoms): 2,338 to 4,391 s each on 16 vCPUs (AMD EPYC).", "HSE06 levels in VASP, 4 runs (98 to 101 atoms): 601 to 1,338 s each on 16 vCPUs (AMD EPYC, Intel Xeon).", "r²SCAN optical spectrum in VASP, 4 runs (98 to 101 atoms): 1,525 to 1,912 s each on 16 vCPUs (AMD EPYC)."]}